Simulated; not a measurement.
{"step": "Co(CH2CHCH2)(CO)* → Co(CO)* + CH2CHCH2*", "covered_by": "Si*, 15 in the cell, or 12.8 a nm²", "face": "CoSi(100)", "about": "Part of a network of reactions for the thermal atomic layer deposition of CoSi on itself. The slab was cut from the crystal at rev-vdW-DF2's lattice (a = 4.419 Å), and is 7.5 Å thick, with its lowest 50% of atoms held and Co and Si outermost. In rev-vdW-DF2 it had the lowest surface energy, by only 1 to 3%, of 29 endings of 6 low-index faces that aren't polar, each in its smallest cell, at chemical potentials midway between those of the film's equilibria with its two neighbouring solids. In rev-vdW-DF2's tests of this slab with Cl, CO and an adatom, a finer k-mesh than the energies' moved an energy of adsorption by up to 0.008 eV (0.5%), a wider cell (where the site was the same) by 0.005 eV (0.3%), and more held layers by 0.01 eV (0.7%), where the percentages are of those energies' mean size. The clean slab has no moment in rev-vdW-DF2, but r²SCAN+rVV10 has a magnetic state that is 20 meV an atom lower, which isn't used.", "method": "Plane-wave PAW DFT in our DFT code. rev-vdW-DF2 made the structures and vibrations, from starts that learned potentials proposed, and r²SCAN+rVV10, optB88-vdW and RPBE are single points on those structures. optB88-vdW is close kin to rev-vdW-DF2, so their agreement shows little. RPBE has no dispersion, so it binds large fragments too weakly, to the slab and to each other. A star marks what is adsorbed. Energies are electronic, with no zero-point energy unless they say so. PET-MAD ran with D3 dispersion. The slab is Co48Si48, with its lowest 48 atoms held, in a cell of 1.17 nm² by 27.5 Å, with a dipole correction. Its k-mesh is 2×2 shifted for structures and 3×3 for energies, which are extrapolated from a Gaussian smearing of 0.2 eV. Each energy had a search for lower electronic states. rev-vdW-DF2's also tested for a magnet, and the other methods have spin only where it found one. In a bond or a structure the slab's atoms are marked (s) and the layer's (l), and z is from the slab's highest atom under the layer alone. Atoms count as bonded within 1.22 times the sum of their covalent radii plus 0.1 Å, and hollows of different stacking aren't told apart. Wavenumbers are with the slab held still, so by the reduced mass the stretch of a bond to one of its atoms is too low, by up to about half where that atom is much the lighter. The layer is held still too, so the stretch of a heavy atom's bond to one of its light atoms can be several times too low. The layer serves as the surface. Its atoms stay near their places in the lowest arrangement found in which all touch the slab, and none of the slab's moves by over about 1.8 Å. Each energy is taken against that layer alone. Whatever the equation names is added to the whole layer. Whether such a layer would form, or last at a process's temperature, isn't tested here. Each reactant and product is at its lowest found, in a cell of its own with the whole layer.", "the_layer_alone_in_rev-vdW-DF2": {"copies_by_their_bonds": {"Si to 1 Co and 1 Si": 6, "Si to 1 Co": 6, "Si to 1 Co and 2 Si": 3}, "contacts_of_bonding_length_between_copies": {"Si–Si": 21}}, "search": "The learned potential PET-MAD began 32 scans, and refined the lowest. DFT tried 2 of its lowest paths, and a lower one may exist. Moves between sites are taken to be faster than the step.", "known_errors": ["Against 15 barriers of small molecules on Ru, Rh, Ir and NiAl, derived from measurements (three are those of functionals that match molecular beams, one of them RPBE), the mean absolute error was 0.41 eV (46% of the mean size) in rev-vdW-DF2, 0.50 (55%) in r²SCAN+rVV10, 0.35 (39%) in optB88-vdW and 0.16 (18%) in RPBE. On average rev-vdW-DF2 put the 7 from the gas 0.56 eV (77%) too low, the 5 splittings on the surface 0.29 eV (31%) too low and the 3 recombinations 0.28 eV (22%) too high. In rev-vdW-DF2, 29 differences between them of over 0.2 eV (0.87 on average) were 58% off, and 86% had the right sign. So rev-vdW-DF2 missed our pass mark (0.2 eV and 25%, with differences under 50% off and 85% right in sign). RPBE met it. Trends between faces are barely tested. No measured case had a halogen, a precursor or a large ligand, or was on Mo or a silicide.", "In all 26 whole reactions that were checked against tabulated enthalpies (of metal halides, carbonyls and RuO₄), all four methods put the way from the gaseous precursor to the film too far uphill, by a mean 1.6 to 1.9 eV a molecule (47% to 57% of the mean size). Their spread doesn't show this error, and how it's shared among the steps is unknown.", "That check is of clean faces. Among spectators only two values were checked, water's binding among O on Ru and CO's barrier to burning among O on Rh (with 0.44 of a layer, against the measured 0.5), and the mean absolute error was 0.18 eV (20% of the mean size) in rev-vdW-DF2, 0.33 (37%) in r²SCAN+rVV10, 0.18 (21%) in optB88-vdW and 0.27 (30%) in RPBE. These are too few for a pass.", "A lower arrangement may exist. A fragment that is no step's reactant has seldom had such a start.", "Of 161 random states and tops on covered faces, a search twice as long from another seed found one lower by over 0.1 eV for 29 (18%), by 1.12 eV at most, and only a higher one for 25. It found one for 1 of the 2 that had none.", "In 14 random cases with no spin in the narrower cells, VASP's r²SCAN+rVV10 gave the saddles' heights over their two ends within 0.008 eV of this program's on average (1.0% of their mean size), and 0.04 eV at worst."], "outcome": "The top is a saddle that was converged on DFT's forces, with a negative curvature along its mode. DFT relaxations from its two sides gave the structures before and after it. Those could stop at 0.05 eV/Å, so either may be a shelf and no true minimum.", "top_above_the_reactants_eV": {"covered": {"rev-vdW-DF2": 0.96, "r²SCAN+rVV10": 1.15, "optB88-vdW": 1.02, "RPBE": 1.02, "range": "0.19 eV, 18% of their mean size (0.19 eV without RPBE)"}, "clean": {"rev-vdW-DF2": 1.03, "optB88-vdW": 0.9, "RPBE": 0.81}}, "top_above_the_products_eV": {"covered": {"rev-vdW-DF2": 1.7, "r²SCAN+rVV10": 2.0, "optB88-vdW": 1.8, "RPBE": 1.46, "range": "0.54 eV, 31% of their mean size (0.30 eV without RPBE)"}, "clean": {"rev-vdW-DF2": 0.65, "r²SCAN+rVV10": 0.78, "optB88-vdW": 0.59, "RPBE": 0.55}}, "reaction_energy_eV": {"covered": {"rev-vdW-DF2": -0.74, "r²SCAN+rVV10": -0.85, "optB88-vdW": -0.78, "RPBE": -0.44, "range": "0.41 eV, 58% of their mean size (0.11 eV without RPBE)", "signs": "agree"}, "clean": {"rev-vdW-DF2": 0.38, "r²SCAN+rVV10": 0.42, "optB88-vdW": 0.32, "RPBE": 0.25}}, "rise_of_the_top_from_the_clean_face_eV": {"rev-vdW-DF2": 0.26, "optB88-vdW": 0.4, "RPBE": 0.15, "range": "0.25 eV, 93% of their mean size (0.14 eV without RPBE)", "signs": "agree"}, "rates": {"about": "By transition-state theory, at kT/h over the highest in free energy of the top and the two sides, with no tunnelling, diffusion or count of equivalent paths. Where two fragments meet, a constant is per site, and is to be multiplied by both coverages. The adsorbate's atoms vibrate harmonically on a rigid slab, with imaginary modes and those under 50 cm⁻¹ raised to that, which understates the entropy of what is loosely bound. They leave out the layer's own vibrations and the entropy of its arrangements.", "°C": [200, 300, 400], "forward": {"rev-vdW-DF2_zero_point_change_to_the_top_eV": -0.03, "rev-vdW-DF2_prefactor_over_the_top_at_300_°C_per_s": "2.1e+13", "log10_rate_constant_per_s": {"rev-vdW-DF2": [3.4, 5.2, 6.4], "r²SCAN+rVV10": [1.4, 3.5, 5.0], "optB88-vdW": [2.8, 4.7, 6.0], "RPBE": [2.7, 4.6, 6.0], "range": [2.0, 1.7, 1.4], "range_without_RPBE": [2.0, 1.7, 1.4]}}, "backward": {"rev-vdW-DF2_zero_point_change_to_the_top_eV": -0.03, "rev-vdW-DF2_prefactor_over_the_top_at_300_°C_per_s": "7.5e+13", "log10_rate_constant_per_s": {"rev-vdW-DF2": [-4.1, -0.9, 1.4], "r²SCAN+rVV10": [-7.2, -3.4, -0.8], "optB88-vdW": [-5.1, -1.7, 0.7], "RPBE": [-1.5, 1.3, 3.2], "range": [5.7, 4.7, 4.0], "range_without_RPBE": [3.1, 2.5, 2.2]}}}, "in_rev-vdW-DF2": {"apart": {"Co(CH2CHCH2)(CO)*": "Co to 4 Si; C to 1 Si", "Co(CO)*": "Co to 1 Co and 5 Si", "CH2CHCH2*": "C to 1 Si (×3)"}, "along_the_path": {"before": {"eV_against_the_top_on_the_structures_mesh": -0.48, "parting_Co1–C5_Å": 2.17, "bonded": "Co to 4 Si; C to 1 Si"}, "top": {"eV_against_the_top_on_the_structures_mesh": 0.0, "parting_Co1–C5_Å": 3.06, "bonded": "Co to 4 Si; C to 1 Si"}, "after": {"eV_against_the_top_on_the_structures_mesh": -0.96, "parting_Co1–C5_Å": 3.8, "bonded": "Co to 1 Co and 5 Si; C to 1 Si"}}, "at_the_top": {"bonds_to_the_slab_Å": {"Co1–Si(l)": [2.18, 2.29, 2.35, 2.35], "C7–Si(l)": [1.96]}, "own_bonds_Å": {"C2–C5": 1.34, "C5–C7": 1.49, "Co1–C10": 1.75, "C10–O11": 1.16}, "bader_charge_e": -1.12, "bader_charges_e": {"Co1": -0.25, "C2": -0.07, "C5": -0.03, "C7": -0.59, "C10": 0.85, "O11": -1.12}, "work_function_eV": {"the_layer_alone": 4.51, "with_it": 4.64}, "wavenumbers_cm-1": "50i 43 71 81 132 158 167 181 227 236 392 433 444 457 518 670 704 880 914 987 998 1085 1165 1287 1383 1405 1597 1949 2932 2983 3030 3052 3127", "structure_Å": "Co1 0.00 0.00 2.98; C2 -0.43 2.55 4.94; H3 0.31 2.37 5.71; H4 -0.24 3.38 4.25; C5 -1.56 1.83 4.86; H6 -1.72 1.04 5.60; C7 -2.62 1.98 3.82; H8 -3.59 1.59 4.17; H9 -2.77 3.03 3.53; C10 -0.66 -1.02 4.24; O11 -1.12 -1.72 5.04; Si(l) 0.13 -1.71 1.64; Si(l) 2.16 -0.14 2.20; Si(l) 0.22 1.74 1.40; Si(l) -2.06 0.90 2.28"}}, "doubts": ["Some of these results are doubtful; see the notes after them."], "notes_on_the_results": {"doubts": ["Co(CO)* on the clean face has a moment, but r²SCAN+rVV10 would make the whole slab a magnet. So that method ran without spin, and its energy includes rev-vdW-DF2's change with spin, of -0.05 eV.", "CH2CHCH2* moves an atom of the slab or the layer by 0.95 Å, so it doesn't simply lie on the face as that was cut.", "The top moves an atom of the slab or the layer by 1.45 Å, so it doesn't simply lie on the face as that was cut.", "The clean face's top has a moment, but r²SCAN+rVV10 would make the whole slab a magnet. So that method ran without spin, and its energy includes rev-vdW-DF2's change with spin, of -0.14 eV."]}, "run_times": ["a search for a fragment's layers with the learned potential PET-MAD (120 atoms): 4,148 s on 16 vCPUs (AMD EPYC).", "anneals by molecular dynamics, and relaxations with a learned potential, and not DFT (111 atoms): 168 s on one shared H100.", "relaxations with a learned potential, and not DFT (111 atoms): 1 s on one shared H100.", "rev-vdW-DF2 relaxation of a slab in our DFT code, 4 runs (111 atoms): 69 to 130 s each on 16 vCPUs (AMD EPYC).", "rev-vdW-DF2 single point on a slab in our DFT code, with a search for lower electronic states, 4 runs (111 to 122 atoms): 90 to 1,251 s each on 16 vCPUs (AMD EPYC, Intel Xeon).", "a search for a fragment's poses with the learned potential PET-MAD (122 atoms): 1,603 s on 16 vCPUs (Intel Xeon).", "a search for a step's saddles with the learned potential PET-MAD (122 atoms): 1,790 s on 16 vCPUs (Intel Xeon).", "rev-vdW-DF2 search for a saddle and its ends in our DFT code, with the learned potential PET-MAD choosing the steps (122 atoms): 1,961 s on 16 vCPUs (AMD EPYC).", "r²SCAN+rVV10 single point on a slab in our DFT code, with a search for lower electronic states, 2 runs (111 to 122 atoms): 239 to 294 s each on 16 vCPUs (AMD EPYC, Intel Xeon).", "optB88-vdW single point on a slab in our DFT code, with a search for lower electronic states, 2 runs (111 to 122 atoms): 116 to 132 s each on 16 vCPUs (Intel Xeon).", "RPBE single point on a slab in our DFT code, with a search for lower electronic states, 2 runs (111 to 122 atoms): 95 to 126 s each on 16 vCPUs (Intel Xeon).", "rev-vdW-DF2 force constants of an adsorbate by finite differences in our DFT code, 2 runs (122 atoms): 702 to 1,313 s each on 16 vCPUs (AMD EPYC, Intel Xeon)."]}